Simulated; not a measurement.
{"formula": "CH6N2", "space_group": "P2_1/c", "property": "band gap", "method": {"name": "HSE06, without phonons or spin–orbit coupling, but for the values that name the coupling", "program": "dft", "known_error": "In our tests on crystals of molecules or rare-gas atoms, HSE06's gap was 2 to 4.6 eV narrower than our G₀W₀'s and 3.8 narrower than one measured band gap, though 0.3 above one edge of absorption."}, "notes": ["HSE06's band edges were sought on its k-mesh, at points where the ground state's bands lie at or near their edges, and where its own levels pointed to a narrower gap. So a place that symmetry doesn't fix is usually taken from those bands, and is only rough.", "Coordinates of k are in the reciprocal axes of the conventional cell."], "structure": {"cell": {"a": 9.815, "b": 3.805, "c": 7.447, "beta": 107.51}, "sites": [["C", "4e", 0.1599, 0.0467, 0.4633], ["H", "4e", 0.0952, 0.6044, 0.8429], ["H", "4e", 0.1133, 0.1888, 0.9564], ["H", "4e", 0.1531, 0.5788, 0.0925], ["H", "4e", 0.3134, 0.1342, 0.3333], ["H", "4e", 0.3746, -0.0363, 0.0561], ["H", "4e", 0.4933, 0.2221, 0.63], ["N", "4e", 0.3071, 0.0478, 0.4612], ["N", "4e", 0.3884, 0.2178, 0.1062]], "relaxed_in": "r²SCAN+rVV10", "starting_structure": "a measured one from the Crystallography Open Database"}, "values": {"band_gap_eV": 5.4, "gap_type": "indirect", "valence_top_at": "near k = (0, 0.46, 0)", "conduction_bottom_at": "zone-boundary point k = (0.5, 0, 0)", "least_direct_gap_eV": 5.87, "least_direct_gap_at": "zone-boundary point k = (0.5, 0, 0)", "band_gap_with_spin_orbit_eV": 5.4}, "ground_state": {"method": "r²SCAN+rVV10", "program": "dft", "energy_above_hull_meV_per_atom": 218, "band_gap_eV": 4.29, "magnetic_order": "none"}, "notes_on_the_results": {"notes": ["Spin–orbit coupling doesn't change the gap in r²SCAN on this structure, and so is taken not to change HSE06's.", "The remaining notes are on the crystal's structure and ground state.", "Its volume ends 8% smaller than in the measured structure from which it began. The calculation leaves out thermal and zero-point expansion."]}, "run_times": {"this_property": ["HSE06 single point with band energies (36 atoms, 18 k-points, bands at 5 k-points): 12 s on 16 vCPUs (AMD EPYC).", "r²SCAN single point (36 atoms, 36 k-points): 6 s on 4 vCPUs (AMD EPYC).", "r²SCAN single point (36 atoms, 140 k-points): 4 s on 16 vCPUs (AMD EPYC).", "r²SCAN single point with band energies, 3 runs (36 atoms, 36 k-points): from 4 s (bands at 9 k-points) to 10 s (bands at 86 k-points) on 16 vCPUs (AMD EPYC), summing to 21 s.", "r²SCAN+SOC single point with band energies (36 atoms, 36 k-points, with a search for the band edges over many further k-points): 8 s on 16 vCPUs (AMD EPYC).", "Together these used 12 vCPU-minutes.", "Of these, the runs added for a study of the band edges with spin–orbit coupling (methods run: r²SCAN, r²SCAN+SOC) used 9.2 vCPU-minutes.", "A calculation may also rest on runs that weren't added for it."]}}